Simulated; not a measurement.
{"reaction": "Cr(acac)3 + HF → CrF(acac)2 + Hacac", "what": "Exchange of acac in tris(acetylacetonato)chromium with HF, in the gas", "ligands": {"acac": "acetylacetonato"}, "about": "Each species is calculated as one uncharged molecule in vacuum, in its lowest form found, whatever its form in a real solid, liquid or vapour. Molecules are chosen to fill series, and some have never been made.", "series": ["Exchange of acac in M(acac)3 with HF, in the gas", "Exchange of acac in Cr(acac)3 with a co-reactant, in the gas"], "method": {"program": "The DFT code, in Gaussian basis sets, with all electrons and scalar relativity (X2C).", "structures": "Shapes, conformers and spins were searched with the learned potential OrbMol-v2. The lowest few of each spin were then relaxed in PBE0-D3(BJ), which also gave the harmonic vibrations. That used x2c-TZVPPall on C and H, and the energies' basis on other atoms.", "energies": "Single points on those structures, each with a search for lower electronic states, in x2c-TZVPPall (quadruple zeta from K on) with added diffuse functions, and with no counterpoise correction. Open shells are unrestricted, and so is a singlet where that lowers it. Each species has the spin that is lowest in ωB97M-V, which is the main method. ωB97M(2) is a double hybrid. Its second-order term can fail badly for a partly filled d shell, above all in the first row.", "thermal_terms": "An ideal gas at 1 bar, of rigid rotors with PBE0-D3(BJ)'s unscaled harmonic vibrations. The entropy of modes under about 100 cm⁻¹ is damped by Grimme's formula. Only one conformer counts, so entropies and free energies of floppy molecules are rough. All the methods share these terms, and the spin–orbit shift.", "charges_and_bond_orders": "Intrinsic charges and spin populations come from the DFT code's own form of intrinsic atomic orbitals, and bond orders are Wiberg–Mayer indices in similar orbitals.", "spin_orbit_coupling": "Only degenerate radicals' first-order lowering is counted, from their PBE0 orbitals, or for a free atom from the DFT code's built-in PBE atom."}, "check_against_measurements": "This reaction counts as unchecked, as the check had too few cases like it. On 30 measured exchange enthalpies (nearly all the mean, per ligand, of replacing all of a centre's halides, methyls or hydrides with HF or water), ωB97M-V is off by a mean of 5 kJ/mol (11%), and passes the marks that were set beforehand.", "check_of_the_search": "Of 139 random reactions that were searched again, with 2.5 times the effort and other random starts, 0 of 263 species and 2 of 32 saddles came out over 4 kJ/mol lower. The largest fall in a barrier was 41 kJ/mol (13%). The reaction enthalpies moved by a mean of 0.1 kJ/mol (0.04%). That leaves out 1 whose repeat hadn't ended.", "products_less_reactants": {"enthalpy_at_298_K_kJ_per_mol": {"ωB97M-V": 82.6, "PBE0-D3(BJ)": 77.4, "r²SCAN-D4": 80.3, "ωB97M(2)": 89.1}, "agreement": "The 4 values agree on its sign. They span 12 kJ/mol, or 14% of ωB97M-V's.", "its_parts_kJ_per_mol": {"ωB97M-V electronic energy": 82.5, "spin–orbit shift": 0.0, "PBE0-D3(BJ) zero-point energy": 4.1, "heating to 298 K": -4.1}, "PBE0-D3(BJ)_entropy_at_298_K_J_per_mol_K": 71, "ωB97M-V_Gibbs_energy_at_1_bar_kJ_per_mol": {"298 K": 61, "500 K": 46, "700 K": 31}, "D3(BJ)_dispersion's_part_of_PBE0's_value_kJ_per_mol": 19.5}, "barrier": {"path": "One step, in the reactant's spin, in which one molecule of the co-reactant binds to the centre, and passes a hydrogen to the leaving ligand's donor atom. No other mechanism was searched, and one may be faster. Any complex of the two reactants isn't calculated here. Where a Lewis acid meets a base such as NH3 or H2O, the barrier from their complex can be higher by 100 kJ/mol or more.", "no_result": "In 32 tries the learned potential OrbMol-v2 found no saddle point that joins these reactants and products. That doesn't show that there is none."}, "repeat_with_ωB97M-V's_structures": {"reaction": {"enthalpy_at_298_K_kJ_per_mol": {"ωB97M-V": 84.1, "PBE0-D3(BJ)": 79.6, "r²SCAN-D4": 84.5, "ωB97M(2)": 91.8}, "change_from_the_first_kJ_per_mol": {"ωB97M-V electronic energy": -0.8, "zero-point energy": 2.9}}}, "species": [{"species": "Cr(acac)3", "name": "tris(acetylacetonato)chromium", "formula": "C15H21CrO6", "spin": "quartet", "⟨S²⟩_in_ωB97M-V": 3.766, "spins_tried": ["doublet", "quartet"], "starts_relaxed": {"by the learned potential": 38, "by DFT, until clearly higher": 3}, "in_PBE0-D3(BJ)": {"bonds_to_the_centre": [{"ligand": "acac", "count": 3, "binds": "by 2 of its 2 possible donor atoms", "distances_Å": {"Cr–O": [1.967, 1.967]}, "sum_of_those_bonds'_orders": 0.79, "ligand's_intrinsic_charge_e": -0.5}], "angles_degrees": {"O–Cr–O": [90, 180]}, "centre's_charge_e": {"intrinsic": 1.51, "Bader": 1.96}, "centre's_intrinsic_spin_population": 2.94, "dipole_moment_D": 0.08, "highest_filled_level_eV": -6.2, "orbital_gap_eV": 4.69, "zero_point_energy_kJ_per_mol": 895.6, "entropy_at_298_K_J_per_mol_K": 705, "strongest_harmonic_infrared_bands_[cm⁻¹,km/mol]": [[452, 221], [1449, 498], [1507, 386], [1578, 1137], [1648, 1942]], "atoms_Å": "Cr 0.000 0.000 0.000; C -3.694 -0.974 1.874; C -2.514 -0.144 1.468; O -1.657 -0.741 0.756; C -2.434 1.187 1.883; C -1.385 2.047 1.547; C -1.391 3.454 2.060; O -0.391 1.741 0.828; H -3.342 -1.863 2.400; H -4.211 -1.316 0.976; H -4.390 -0.427 2.507; H -3.231 1.576 2.499; H -0.499 3.612 2.669; H -1.328 4.143 1.215; H -2.277 3.679 2.650; C 1.202 -3.890 -1.240; C 1.074 -2.687 -0.355; O 0.398 -1.735 -0.838; C 1.683 -2.690 0.902; C 1.605 -1.629 1.808; C 2.299 -1.737 3.132; O 0.982 -0.546 1.614; H 0.205 -4.284 -1.445; H 1.816 -4.670 -0.796; H 1.631 -3.586 -2.197; H 2.243 -3.566 1.193; H 2.801 -2.693 3.263; H 3.028 -0.929 3.214; H 1.569 -1.594 3.930; C 3.214 1.749 -2.174; C 1.820 1.284 -1.882; O 1.662 0.730 -0.756; C 0.814 1.485 -2.830; C -0.519 1.109 -2.646; C -1.516 1.368 -3.733; O -0.984 0.548 -1.612; H 3.504 2.487 -1.424; H 3.899 0.905 -2.077; H 3.308 2.185 -3.166; H 1.082 1.964 -3.760; H -2.331 1.974 -3.333; H -1.949 0.417 -4.050; H -1.076 1.870 -4.592"}}, {"species": "HF", "name": "hydrogen fluoride", "formula": "HF", "smiles": "F", "spin": "singlet"}, {"species": "CrF(acac)2", "name": "bis(acetylacetonato)fluorochromium", "formula": "C10H14CrFO4", "spin": "quartet", "⟨S²⟩_in_ωB97M-V": 3.766, "spins_tried": ["doublet", "quartet"], "starts_relaxed": {"by the learned potential": 38, "by DFT, until clearly higher": 3}, "in_PBE0-D3(BJ)": {"bonds_to_the_centre": [{"ligand": "F", "count": 1, "distances_Å": {"Cr–F": 1.774}, "bond_order": 0.7, "relaxed_force_constant_N_per_m": 375, "ligand's_intrinsic_charge_e": -0.58}, {"ligand": "acac", "count": 2, "binds": "by 2 of its 2 possible donor atoms", "distances_Å": {"Cr–O": [1.942, 1.942]}, "sum_of_those_bonds'_orders": 0.83, "ligand's_intrinsic_charge_e": -0.49}], "angles_degrees": {"F–Cr–O": [98], "O–Cr–O": [89, 164]}, "centre's_charge_e": {"intrinsic": 1.55, "Bader": 1.95}, "centre's_intrinsic_spin_population": 2.89, "dipole_moment_D": 2.54, "highest_filled_level_eV": -6.39, "orbital_gap_eV": 4.67, "zero_point_energy_kJ_per_mol": 601.7, "entropy_at_298_K_J_per_mol_K": 582, "strongest_harmonic_infrared_bands_[cm⁻¹,km/mol]": [[484, 244], [1444, 388], [1474, 184], [1584, 910], [1635, 1256]], "atoms_Å": "Cr 0.000 0.000 0.000; F -0.968 0.103 -1.484; C -2.699 -2.727 1.763; C -1.496 -2.261 1.006; O -1.262 -1.016 1.071; C -0.711 -3.179 0.308; C 0.483 -2.833 -0.325; C 1.333 -3.892 -0.950; O 0.937 -1.651 -0.407; H -2.814 -3.808 1.737; H -2.624 -2.389 2.798; H -3.586 -2.255 1.335; H -1.004 -4.218 0.319; H 1.405 -3.696 -2.021; H 2.344 -3.826 -0.544; H 0.937 -4.892 -0.790; C -1.155 3.873 1.224; C -0.310 2.814 0.591; O -0.645 1.620 0.855; C 0.774 3.172 -0.211; C 1.669 2.243 -0.741; C 2.877 2.708 -1.489; O 1.553 0.985 -0.625; H -0.783 4.876 1.027; H -1.199 3.701 2.301; H -2.174 3.781 0.843; H 0.969 4.222 -0.371; H 2.818 2.336 -2.514; H 2.968 3.792 -1.501; H 3.769 2.268 -1.040"}}, {"species": "Hacac", "name": "acetylacetone (enol)", "formula": "C5H8O2", "smiles": "CC(=O)/C=C(/C)O", "spin": "singlet"}], "run_times": ["search over shapes, conformers and spins, with the learned potential OrbMol-v2, 4 runs (2 to 43 atoms): 10 to 594 s each on 4 vCPUs (AMD EPYC).", "PBE0-D3(BJ) relaxations and vibrations, in the DFT code (43 atoms): 2,634 s on 32 vCPUs (AMD EPYC).", "single points in four functionals, with PBE0's charges and bond orders, in the DFT code, 2 runs (43 atoms): 320 to 422 s each on 32 vCPUs (AMD EPYC).", "PBE0-D3(BJ) relaxations and vibrations, in the DFT code, 2 runs (2 to 15 atoms): 4 to 47 s each on 4 vCPUs (AMD EPYC).", "single points in four functionals, with PBE0's charges and bond orders, in the DFT code, 4 runs (2 to 15 atoms): 6 to 73 s each on 4 vCPUs (AMD EPYC).", "PBE0-D3(BJ) relaxations and vibrations, in the DFT code (30 atoms): 1,450 s on 16 vCPUs (AMD EPYC).", "single points in four functionals, with PBE0's charges and bond orders, in the DFT code, 2 runs (30 atoms): 468 to 886 s each on 16 vCPUs (AMD EPYC, Intel Xeon).", "search for the saddle point, with the learned potential OrbMol-v2 (45 atoms): 2,957 s on 4 vCPUs (AMD EPYC).", "ωB97M-V relaxation and vibrations, in the DFT code, 2 runs (30 to 43 atoms): 573 to 2,222 s each on 32 vCPUs (AMD EPYC).", "ωB97M-V relaxation and vibrations, in the DFT code (2 atoms): 7 s on 4 vCPUs (AMD EPYC).", "ωB97M-V relaxation and vibrations, in the DFT code (15 atoms): 200 s on 8 vCPUs (Intel Xeon)."]}